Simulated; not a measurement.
{"formula": "Ba2CaO3", "space_group": "P-3m1", "property": "large polarons", "method": {"name": "r²SCAN, by Fröhlich's model and Feynman's solution of it, from the band masses, the Born charges and the vibrations at Γ", "program": "dft", "known_error": "In our tests on six simple semiconductors and halides, the electrons' coupling lay within 20% of the value that follows from measurements in five (listed by Devreese, arXiv:cond-mat/0004497) and was half of it in CuCl (whose measured phonon we took from memory), and holes, edges of d or f bands and compounds of Pb, Bi or Po weren't tested."}, "notes": ["Masses are in electron masses, at the polar phonons' energy from each band edge, and α is the Fröhlich coupling. The model leaves out short-range forces, which can trap a carrier whatever its α.", "The remaining notes are on the crystal's structure and ground state.", "The gap in r²SCAN is typically 20 to 30% too narrow, by our tests."], "structure": {"cell": {"a": 3.728, "c": 9.281}, "sites": [["Ba", "2d", "1/3", "2/3", 0.3205], ["Ca", "1a", 0, 0, 0], ["O", "1b", 0, 0, 0.5], ["O", "2d", "1/3", "2/3", 0.8585]], "relaxed_in": "r²SCAN", "starting_structure": "a calculated one from the Open Quantum Materials Database"}, "values": {"electron_frohlich_coupling": 2.76, "electron_polaron_binding_meV": 157, "electron_polaron_mass_m_e": 1.0, "hole_frohlich_coupling": 6.0, "hole_polaron_binding_meV": null, "hole_polaron_mass_m_e": null, "mean_longitudinal_polar_phonon_meV": 55}, "ground_state": {"method": "r²SCAN", "program": "dft", "energy_above_hull_meV_per_atom": 89, "magnetic_order": "none"}, "notes_on_the_results": {"notes": ["ε∞ is 3.87 and ε₀ is 35.3, and 1/ε∞ − 1/ε₀, as a mean over directions, is 0.230. The longitudinal polar modes that screen most lie at about 56 meV.", "Electrons, at M: the conductivity mass is 0.54, and α uses ⟨√m⟩² = 0.57. Summed over the polar modes, α is 2.76, and with a mean phonon of 55 meV the length √(ħ/2mω) is 11.0 Å. The polaron is bound by 157 meV, and its mass is 1.0. By direction and band, the masses run from about 0.37 to 1.3 or more, so one mass stands for them only roughly.", "Holes, at L: the conductivity mass is 2.3, and α uses ⟨√m⟩² = 2.7. Summed over the polar modes, α is 6.00, and with a mean phonon of 55 meV the length √(ħ/2mω) is 5.1 Å. The polaron is bound by 367 meV, and its mass is 36. With the band's anisotropy, the coupling is taken to add to the polaron's mass as α = 7.11 would in a round band. By direction and band, the masses run from about 1.2 to 5.7 or more, so one mass stands for them only roughly. The polaron's binding and mass count as no value, since so strongly coupled a carrier may well trap itself and hop, which a large polaron's model doesn't describe."]}, "run_times": {"this_property": ["r²SCAN DFPT Γ-point phonons, permittivity and Born charges with their ground state (6 atoms, 144 k-points, further k-points of its own for the field's response): 29 s on 4 vCPUs (Intel Xeon 6975P-C).", "r²SCAN single point with band energies, 3 runs (6 atoms, 72 k-points): from 8 s (bands at 19 k-points) to 13 s (bands at 98 k-points) on 4 vCPUs (Intel Xeon), summing to 34 s.", "Together these used 4.2 vCPU-minutes."]}}